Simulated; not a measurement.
{"material": "Ni₃Sb on SiGe(110)", "family": "metallic compounds on silicon and germanium", "design": {"semiconductor": "SiGe", "face": "(110)", "contact": "Ni3Sb"}, "name": "Ni₃Sb on SiGe(110)", "semiconductor": "SiGe", "semiconductor_face": "(110)", "contact": "Ni3Sb", "contact_structure": "relaxed from COD 1537947", "contact_space_group": "Pmmn", "spin": "none, so any magnetic order is left out", "terminating_element": null, "segregated_element": null, "method": "Periodic cells of alternating semiconductor and contact, each with two interfaces and its own orientation of the contact, which takes the strain. The learned potential PET-MAD chose each cell's endings and arrangement. Our DFT code then relaxed all but the semiconductor's middle in r²SCAN (PAW, 480 eV). A barrier joins r²SCAN's Fermi level to the bulk's HSE06 band edges through the electrostatic potential in that middle, with spin–orbit coupling in the valence edge. It and the interface energy are means of the cell's two interfaces. The interface energy is against the bulk semiconductor and the strained contact, whose strain energy is the learned potential's, at the chemical potentials given, which are in the middle of any range that is left free, and against the pure element for any added atoms. That with no reservoir has each cell at the potentials that favour it least, of those that the two crystals allow. A relaxation has settled once its forces are under 0.12 eV/Å and the next step promises under 0.03 eV, or once they are under 0.35 eV/Å and two steps have gained under 0.03 eV.", "check_against_measurements": {"summary": "This method failed its comparison with measurements on such contacts. Against published barriers of 12 compound contacts on Si and Ge, half of them sputtered nitrides and most with one reading, it was 0.30 eV off (root mean square). The difference between two contacts was 0.36 eV off, which is worse than the 0.26 eV of predicting none, and had the right sign in only 7 of 18 pairs that differ by 0.2 eV or more. Three of the nitrides, including the worst miss, had an amorphous layer at the interface, which the calculation lacks, but it fails without them too. SiGe and interface energies are unchecked. So these values are this method's, and aren't known to be a real contact's.", "properties": {}}, "notes": ["every interface is clean and at 0 K; the search lets the outer 3 to 4 Å of each crystal mix, which for a reactive metal can take up most or all of the contact, as that may be only 11 Å thick", "the search is short and can miss the lowest arrangement, and the barriers have no image lowering or band bending", "the k-mesh is shifted to leave out the zone's centre, so states at a band's very edge aren't sampled; a negative barrier means that the Fermi level lies in the band, and its size is rough", "VASP supplied the band edges' small steps from the k-mesh to the true extrema, and the spin–orbit shift", "SiGe is an ordered crystal, which stands for the alloy with equal parts"], "caution": "Some of these results are doubtful; see the notes after them.", "electron_barrier_eV": 0.73, "hole_barrier_eV": 0.3, "hse06_band_gap_eV": 1.03, "interface_energy_J_per_m2": 0.1, "interface_energy_with_no_reservoir_J_per_m2": 0.18, "values_are": "means over the cells", "cells_without_a_result": 0, "barrier_standard_error_eV": 0.07, "barrier_standard_error_is": "from the 0.14 eV by which such a contact's cells usually scatter", "chemical_potentials_against_the_elements_eV": {"Si": 0.01, "Ge": 0.01, "Ni": -0.06, "Sb": -0.21}, "cells": [{"contact_face": "(111)", "contact_strains_percent": [-0.4, -3.5], "area_angstrom2": 108.7, "formula": "Ge71Ni85Sb24Si70", "electron_barrier_eV": 0.78, "hole_barrier_eV": 0.26, "interface_energy_J_per_m2": 0.12, "rough_electron_barriers_at_the_semiconductors_upper_and_lower_faces_from_the_field_in_its_middle_eV": [0.62, 0.93], "k_mesh": [4, 2, 1], "largest_force_eV_per_angstrom": 0.07, "relaxation_settled": true, "thickest_mixed_layer_angstrom": 4.4, "contact_atoms": 109, "contact_atoms_over_3.6_angstrom_from_the_semiconductors": 50, "structure_from_the_learned_potential": {"lattice_angstrom": [[-3.921, 5.545, 0.0], [-11.762, -11.089, 0.0], [3.928, 6.469, 39.183]], "species": ["Ni", "Ni", "Ni", "Sb", "Ni", "Sb", "Sb", "Ni", "Ni", "Ni", "Ni", "Ni", "Sb", "Sb", "Si", "Sb", "Ni", "Ni", "Ni", "Ge", "Si", "Ni", "Ge", "Ni", "Si", "Ge", "Ge", "Ni", "Ni", "Ni", "Si", "Si", "Ni", "Ge", "Ni", "Ge", "Ni", "Ni", "Si", "Ge", "Si", "Ge", "Ni", "Ni", "Ni", "Si", "Ge", "Ni", "Si", "Si", "Ge", "Ge", "Ge", "Si", "Ge", "Si", "Si", "Ge", "Si", "Ge", "Si", "Ge", "Si", "Si", "Ge", "Si", "Ge", "Ge", "Ge", "Si", "Ge", "Si", "Si", "Si", "Si", "Si", "Si", "Ge", "Ge", "Ge", "Ge", "Ge", "Si", "Si", "Si", "Si", "Si", "Ge", "Ge", "Ge", "Ge", "Ge", "Si", "Si", "Si", "Si", "Si", "Ge", "Ge", "Ge", "Ge", "Ge", "Si", "Si", "Si", "Si", "Si", "Ge", "Ge", "Ge", "Ge", "Ge", "Si", "Si", "Si", "Si", "Si", "Ge", "Ge", "Ge", "Ge", "Ge", "Si", "Si", "Si", "Si", "Si", "Ge", "Ge", "Ge", "Ge", "Ge", "Si", "Si", "Si", "Si", "Si", "Ge", "Ge", "Ge", "Ge", "Ge", "Ge", "Si", "Ge", "Si", "Si", "Si", "Si", "Ge", "Ge", "Ge", "Si", "Ge", "Si", "Ge", "Ge", "Ge", "Si", "Ge", "Si", "Si", "Ge", "Ni", "Ni", "Ni", "Ni", "Si", "Ni", "Ge", "Si", "Ni", "Ni", "Ni", "Ge", "Ge", "Si", "Ni", "Si", "Ge", "Si", "Ni", "Ni", "Ni", "Ni", "Ni", "Sb", "Ni", "Sb", "Sb", "Ni", "Ni", "Ni", "Sb", "Ni", "Sb", "Sb", "Ni", "Ni", "Ni", "Ni", "Ni", "Ni", "Ni", "Ni", "Ni", "Ni", "Ni", "Sb", "Sb", "Sb", "Ni", "Ni", "Ni", "Ni", "Ni", "Ni", "Sb", "Sb", "Sb", "Ni", "Ni", "Ni", "Ni", "Ni", "Ni", "Ni", "Ni", "Ni", "Ni", "Ni", "Ni", "Sb", "Sb", "Sb", "Ni", "Ni", "Ni", "Ni", "Ni", "Ni", "Sb", "Sb", "Sb", "Ni", "Ni", "Ni", "Ni", "Ni", "Ni"], "cartesian_positions_angstrom": [[-11.034, -9.334, -17.996], [-8.423, -4.059, -17.857], [-3.698, 2.911, -17.295], [-4.821, -0.492, -17.205], [-12.66, -2.925, -17.131], [-7.443, -6.176, -16.982], [-14.082, -5.927, -17.044], [-2.576, 0.688, -17.041], [-11.711, -5.22, -16.896], [-5.959, 1.744, -16.755], [-5.868, -4.129, -16.704], [-10.205, -2.935, -16.525], [-7.662, -2.269, -16.425], [-10.954, -7.657, -16.189], [-7.766, 0.576, -16.056], [-5.429, 4.276, -15.964], [-12.082, -10.019, -15.732], [-4.024, -2.528, -15.709], [-9.584, -5.38, -15.625], [-2.361, 2.364, -15.452], [-11.726, -3.796, -15.117], [-4.222, 0.864, -15.072], [-10.124, -1.74, -14.497], [-11.882, -6.008, -14.483], [-6.169, 2.07, -14.452], [-5.712, -4.485, -14.37], [-5.396, -1.119, -14.3], [-7.812, -1.022, -14.268], [-7.771, -5.504, -13.743], [-2.68, -1.249, -13.689], [-9.773, -6.734, -13.672], [-11.377, -10.218, -13.61], [-1.886, 1.122, -13.566], [-13.799, -7.141, -13.448], [-10.198, -4.458, -13.347], [-8.073, -3.236, -13.22], [-4.416, -2.981, -13.18], [-11.875, -2.475, -13.058], [-12.516, -4.644, -12.765], [-4.078, 0.984, -12.759], [-7.483, 0.557, -12.617], [-4.486, 4.395, -12.259], [-10.278, -8.839, -12.217], [-5.966, 2.335, -12.158], [-11.576, -6.588, -12.071], [-12.605, -8.701, -11.917], [-6.676, -6.189, -11.772], [-8.097, -1.375, -11.723], [-9.976, -2.971, -11.631], [-6.076, -2.564, -11.564], [-3.746, -1.47, -11.535], [-9.431, -7.092, -11.038], [-13.768, -4.248, -9.974], [-11.772, -5.656, -9.994], [-5.914, 1.417, -9.945], [-3.948, 5.378, -9.968], [-7.855, -0.055, -9.92], [-1.824, 1.408, -9.864], [-3.877, 0.1, -9.758], [-5.855, -4.082, -9.695], [-7.882, -5.506, -9.709], [-9.901, -4.17, -9.61], [-9.828, -8.38, -7.949], [-5.887, 2.742, -7.918], [-11.758, -6.939, -7.926], [-13.682, -8.342, -7.876], [-3.91, 4.094, -7.92], [-7.843, -1.336, -7.857], [-3.871, -1.34, -7.814], [-5.868, -2.692, -7.782], [-7.868, -6.959, -7.804], [-9.796, -2.727, -7.752], [-7.841, 0.019, -5.881], [-3.91, 0.025, -5.859], [0.01, -0.037, -5.933], [-11.768, -5.57, -5.927], [-7.848, -5.541, -5.872], [-9.812, -4.169, -5.85], [-5.881, -4.144, -5.871], [-5.879, 1.405, -5.906], [-1.934, 1.382, -5.892], [-13.725, -4.164, -5.919], [-5.881, 2.772, -3.921], [-1.96, 2.772, -3.921], [-9.802, -8.317, -3.921], [-9.802, -2.772, -3.921], [-5.881, -2.772, -3.921], [-7.841, -1.386, -3.921], [-3.921, -1.386, -3.921], [-3.921, 4.158, -3.921], [-11.762, -6.931, -3.921], [-7.841, -6.931, -3.921], [0.0, 0.0, -1.96], [-11.762, -5.545, -1.96], [-7.841, -5.545, -1.96], [-7.841, 0.0, -1.96], [-3.921, 0.0, -1.96], [-5.881, 1.386, -1.96], [-1.96, 1.386, -1.96], [-13.722, -4.158, -1.96], [-9.802, -4.158, -1.96], [-5.881, -4.158, -1.96], [-9.802, -8.317, 0.0], [-9.802, -2.772, 0.0], [-5.881, -2.772, 0.0], [-5.881, 2.772, 0.0], [-1.96, 2.772, 0.0], [-3.921, 4.158, 0.0], [-11.762, -6.931, 0.0], [-7.841, -6.931, 0.0], [-7.841, -1.386, 0.0], [-3.921, -1.386, 0.0], [-7.841, -5.545, 1.96], [-7.841, 0.0, 1.96], [-3.921, 0.0, 1.96], [0.0, 0.0, 1.96], [-11.762, -5.545, 1.96], [-13.722, -4.158, 1.96], [-9.802, -4.158, 1.96], [-5.881, -4.158, 1.96], [-5.881, 1.386, 1.96], [-1.96, 1.386, 1.96], [-5.881, -2.772, 3.921], [-5.881, 2.772, 3.921], [-13.722, -8.317, 3.921], [-9.802, -8.317, 3.921], [-9.802, -2.772, 3.921], [-7.841, -6.931, 3.921], [-7.841, -1.386, 3.921], [-3.921, -1.386, 3.921], [-3.921, 4.158, 3.921], [-11.762, -6.931, 3.921], [-3.941, -0.027, 5.922], [0.018, -0.007, 5.868], [-11.733, -5.562, 5.891], [-7.856, -5.549, 5.938], [-7.856, 0.015, 5.897], [-5.899, -4.156, 5.853], [-5.894, 1.385, 5.897], [-1.974, 1.325, 5.834], [-13.687, -4.19, 5.835], [-9.799, -4.124, 5.947], [-11.766, -7.11, 7.728], [-5.924, -2.693, 7.742], [-3.896, 4.091, 7.769], [-9.731, -8.375, 7.785], [-5.922, 2.807, 7.848], [-1.971, 2.633, 7.806], [-9.812, -2.686, 7.919], [-7.875, -1.288, 7.902], [-3.95, -1.326, 7.965], [-7.846, -6.825, 7.996], [-13.649, -4.21, 9.676], [-5.769, -3.953, 9.701], [-3.966, 5.274, 9.837], [-1.908, 1.289, 9.812], [-11.921, -6.079, 9.914], [-5.46, 1.769, 9.947], [-8.013, -0.177, 10.086], [-9.498, -3.566, 10.144], [-3.914, -0.114, 10.129], [-7.875, -5.439, 10.178], [-9.061, -7.77, 10.914], [-13.898, -5.98, 11.144], [-11.687, -4.05, 11.108], [-11.526, -9.491, 11.122], [-10.006, -5.766, 11.126], [-5.972, -2.265, 11.377], [-6.191, 0.074, 11.383], [-4.205, 3.445, 11.509], [-13.257, -8.09, 11.594], [-6.029, -5.41, 11.539], [-8.24, -1.833, 11.68], [-4.105, -1.189, 12.092], [-10.504, -2.114, 12.186], [-6.892, 2.311, 12.183], [-10.914, -7.582, 12.448], [-8.175, -5.797, 12.706], [-7.346, -3.719, 12.776], [-14.154, -4.618, 13.023], [-4.609, 0.898, 12.93], [-12.478, -2.918, 13.251], [-2.934, 2.374, 13.221], [-5.125, -3.371, 13.216], [-12.751, -6.569, 13.454], [-12.277, -9.091, 13.544], [-10.689, -4.982, 13.599], [-5.202, 3.168, 13.683], [-2.038, -0.008, 13.876], [-8.629, -0.279, 13.89], [-9.056, -2.883, 13.981], [-6.52, 0.979, 14.106], [-10.498, -7.637, 14.646], [-5.372, -1.378, 14.826], [-6.809, -4.466, 14.856], [-14.701, -6.946, 15.046], [-8.079, -6.733, 15.028], [-13.311, -4.533, 15.166], [-4.148, 1.022, 15.151], [-11.049, -3.44, 15.537], [-1.889, 1.957, 15.636], [-4.487, -3.619, 15.614], [-12.356, -6.835, 16.022], [-9.711, -1.22, 15.981], [-3.119, -1.263, 15.932], [-10.096, -5.754, 16.253], [-7.33, -0.343, 16.168], [-0.867, -0.332, 16.303], [-11.355, -9.128, 16.617], [-8.684, -3.512, 16.493], [-6.071, 2.012, 16.505], [-3.826, 2.93, 17.053], [-9.126, -8.038, 16.928], [-6.407, -2.558, 16.863], [-14.296, -5.851, 17.374], [-7.804, -5.798, 17.369], [-5.102, -0.308, 17.263], [-12.032, -4.772, 17.568], [-5.468, -4.847, 17.595], [-2.816, 0.644, 17.666], [-13.289, -8.108, 18.026], [-10.721, -2.497, 17.935], [-4.122, -2.553, 17.93], [-11.05, -7.06, 18.291], [-8.385, -1.539, 18.164], [-1.844, -1.619, 18.297], [-9.74, -4.817, 18.644], [-7.083, 0.687, 18.586], [-0.541, 0.662, 18.766], [-7.444, -3.822, 18.893], [-4.816, 1.56, 18.998], [-10.097, -9.349, 19.024], [-8.796, -7.096, 19.409], [-6.091, -1.554, 19.264], [-3.476, 3.934, 19.414], [-12.968, -6.042, 19.596], [-6.512, -6.029, 19.657], [-3.783, -0.649, 19.704], [-11.706, -3.827, 19.991], [-5.152, -3.884, 20.009], [-2.515, 1.583, 20.082], [-9.44, -2.732, 20.219], [-6.79, 2.584, 20.307], [-12.076, -8.35, 20.405], [-10.689, -6.315, 20.984], [-8.122, -0.56, 20.596], [-1.492, -0.624, 20.748], [-8.483, -5.006, 20.902], [-5.794, 0.243, 21.041], [-14.952, -5.021, 21.086]]}, "structure_relaxed_in_r2scan": {"lattice_angstrom": [[-3.921, 5.545, 0.0], [-11.762, -11.089, 0.0], [3.915, 6.439, 39.195]], "species": ["Ni", "Ni", "Ni", "Sb", "Ni", "Sb", "Sb", "Ni", "Ni", "Ni", "Ni", "Ni", "Sb", "Sb", "Si", "Sb", "Ni", "Ni", "Ni", "Ge", "Si", "Ni", "Ge", "Ni", "Si", "Ge", "Ge", "Ni", "Ni", "Ni", "Si", "Si", "Ni", "Ge", "Ni", "Ge", "Ni", "Ni", "Si", "Ge", "Si", "Ge", "Ni", "Ni", "Ni", "Si", "Ge", "Ni", "Si", "Si", "Ge", "Ge", "Ge", "Si", "Ge", "Si", "Si", "Ge", "Si", "Ge", "Si", "Ge", "Si", "Si", "Ge", "Si", "Ge", "Ge", "Ge", "Si", "Ge", "Si", "Si", "Si", "Si", "Si", "Si", "Ge", "Ge", "Ge", "Ge", "Ge", "Si", "Si", "Si", "Si", "Si", "Ge", "Ge", "Ge", "Ge", "Ge", "Si", "Si", "Si", "Si", "Si", "Ge", "Ge", "Ge", "Ge", "Ge", "Si", "Si", "Si", "Si", "Si", "Ge", "Ge", "Ge", "Ge", "Ge", "Si", "Si", "Si", "Si", "Si", "Ge", "Ge", "Ge", "Ge", "Ge", "Si", "Si", "Si", "Si", "Si", "Ge", "Ge", "Ge", "Ge", "Ge", "Si", "Si", "Si", "Si", "Si", "Ge", "Ge", "Ge", "Ge", "Ge", "Ge", "Si", "Ge", "Si", "Si", "Si", "Si", "Ge", "Ge", "Ge", "Si", "Ge", "Si", "Ge", "Ge", "Ge", "Si", "Ge", "Si", "Si", "Ge", "Ni", "Ni", "Ni", "Ni", "Si", "Ni", "Ge", "Si", "Ni", "Ni", "Ni", "Ge", "Ge", "Si", "Ni", "Si", "Ge", "Si", "Ni", "Ni", "Ni", "Ni", "Ni", "Sb", "Ni", "Sb", "Sb", "Ni", "Ni", "Ni", "Sb", "Ni", "Sb", "Sb", "Ni", "Ni", "Ni", "Ni", "Ni", "Ni", "Ni", "Ni", "Ni", "Ni", "Ni", "Sb", "Sb", "Sb", "Ni", "Ni", "Ni", "Ni", "Ni", "Ni", "Sb", "Sb", "Sb", "Ni", "Ni", "Ni", "Ni", "Ni", "Ni", "Ni", "Ni", "Ni", "Ni", "Ni", "Ni", "Sb", "Sb", "Sb", "Ni", "Ni", "Ni", "Ni", "Ni", "Ni", "Sb", "Sb", "Sb", "Ni", "Ni", "Ni", "Ni", "Ni", "Ni"], "cartesian_positions_angstrom": [[-11.045, -9.316, -18.002], [-8.397, -4.049, -17.867], [-3.707, 2.882, -17.316], [-4.816, -0.475, -17.228], [-12.684, -2.929, -17.129], [-7.445, -6.19, -17.023], [-14.09, -5.917, -17.074], [-2.569, 0.685, -17.043], [-11.722, -5.214, -16.92], [-6.003, 1.756, -16.771], [-5.867, -4.127, -16.716], [-10.193, -2.923, -16.511], [-7.647, -2.258, -16.429], [-10.971, -7.632, -16.213], [-7.788, 0.561, -16.1], [-5.425, 4.257, -15.991], [-12.086, -10.028, -15.756], [-4.047, -2.534, -15.676], [-9.58, -5.413, -15.643], [-2.331, 2.392, -15.452], [-11.746, -3.8, -15.143], [-4.221, 0.913, -15.104], [-10.135, -1.731, -14.49], [-11.83, -5.995, -14.488], [-6.172, 2.057, -14.46], [-5.671, -4.493, -14.365], [-5.366, -1.083, -14.274], [-7.817, -0.98, -14.287], [-7.782, -5.496, -13.757], [-2.658, -1.279, -13.717], [-9.773, -6.71, -13.651], [-11.351, -10.267, -13.653], [-1.853, 1.099, -13.556], [-13.777, -7.112, -13.481], [-10.19, -4.388, -13.398], [-8.055, -3.215, -13.236], [-4.448, -2.949, -13.119], [-11.878, -2.464, -13.039], [-12.504, -4.648, -12.79], [-4.067, 1.02, -12.799], [-7.506, 0.563, -12.631], [-4.534, 4.373, -12.212], [-10.301, -8.885, -12.234], [-5.972, 2.309, -12.147], [-11.6, -6.616, -12.074], [-12.62, -8.698, -11.89], [-6.729, -6.198, -11.768], [-8.128, -1.36, -11.711], [-9.965, -2.964, -11.631], [-6.117, -2.593, -11.552], [-3.697, -1.47, -11.528], [-9.436, -7.166, -11.018], [-13.776, -4.238, -9.934], [-11.791, -5.657, -9.988], [-5.939, 1.424, -9.92], [-3.967, 5.379, -9.939], [-7.858, -0.061, -9.868], [-1.842, 1.412, -9.85], [-3.907, 0.099, -9.735], [-5.83, -4.068, -9.656], [-7.842, -5.489, -9.684], [-9.898, -4.194, -9.628], [-9.842, -8.383, -7.912], [-5.892, 2.739, -7.885], [-11.767, -6.933, -7.916], [-13.694, -8.34, -7.853], [-3.918, 4.092, -7.896], [-7.847, -1.353, -7.834], [-3.869, -1.337, -7.794], [-5.857, -2.682, -7.742], [-7.874, -6.969, -7.796], [-9.8, -2.744, -7.755], [-7.842, 0.014, -5.872], [-3.903, 0.029, -5.846], [0.007, -0.034, -5.921], [-11.771, -5.566, -5.915], [-7.85, -5.543, -5.869], [-9.816, -4.172, -5.848], [-5.882, -4.151, -5.858], [-5.882, 1.394, -5.891], [-1.935, 1.384, -5.881], [-13.732, -4.169, -5.901], [-5.881, 2.772, -3.921], [-1.96, 2.772, -3.921], [-9.802, -8.317, -3.921], [-9.802, -2.772, -3.921], [-5.881, -2.772, -3.921], [-7.841, -1.386, -3.921], [-3.921, -1.386, -3.921], [-3.921, 4.158, -3.921], [-11.762, -6.931, -3.921], [-7.841, -6.931, -3.921], [0.0, 0.0, -1.96], [-11.762, -5.545, -1.96], [-7.841, -5.545, -1.96], [-7.841, 0.0, -1.96], [-3.921, 0.0, -1.96], [-5.881, 1.386, -1.96], [-1.96, 1.386, -1.96], [-13.722, -4.158, -1.96], [-9.802, -4.158, -1.96], [-5.881, -4.158, -1.96], [-9.802, -8.317, 0.0], [-9.802, -2.772, 0.0], [-5.881, -2.772, 0.0], [-5.881, 2.772, 0.0], [-1.96, 2.772, 0.0], [-3.921, 4.158, 0.0], [-11.762, -6.931, 0.0], [-7.841, -6.931, 0.0], [-7.841, -1.386, 0.0], [-3.921, -1.386, 0.0], [-7.841, -5.545, 1.96], [-7.841, 0.0, 1.96], [-3.921, 0.0, 1.96], [0.0, 0.0, 1.96], [-11.762, -5.545, 1.96], [-13.722, -4.158, 1.96], [-9.802, -4.158, 1.96], [-5.881, -4.158, 1.96], [-5.881, 1.386, 1.96], [-1.96, 1.386, 1.96], [-5.881, -2.772, 3.921], [-5.881, 2.772, 3.921], [-13.722, -8.317, 3.921], [-9.802, -8.317, 3.921], [-9.802, -2.772, 3.921], [-7.841, -6.931, 3.921], [-7.841, -1.386, 3.921], [-3.921, -1.386, 3.921], [-3.921, 4.158, 3.921], [-11.762, -6.931, 3.921], [-3.939, -0.018, 5.905], [0.019, -0.01, 5.871], [-11.738, -5.562, 5.881], [-7.854, -5.546, 5.923], [-7.853, 0.023, 5.883], [-5.901, -4.158, 5.838], [-5.892, 1.389, 5.889], [-1.971, 1.331, 5.835], [-13.69, -4.188, 5.836], [-9.803, -4.129, 5.94], [-11.762, -7.098, 7.728], [-5.928, -2.705, 7.716], [-3.889, 4.086, 7.783], [-9.73, -8.372, 7.786], [-5.927, 2.798, 7.841], [-1.965, 2.625, 7.814], [-9.795, -2.701, 7.914], [-7.869, -1.279, 7.889], [-3.953, -1.335, 7.933], [-7.827, -6.831, 7.984], [-13.632, -4.192, 9.69], [-5.754, -3.937, 9.696], [-3.958, 5.222, 9.876], [-1.908, 1.258, 9.811], [-11.9, -6.028, 9.889], [-5.476, 1.733, 9.938], [-8.017, -0.169, 10.064], [-9.43, -3.539, 10.16], [-3.932, -0.133, 10.073], [-7.855, -5.451, 10.137], [-9.051, -7.739, 10.924], [-13.84, -5.969, 11.151], [-11.66, -4.003, 11.087], [-11.525, -9.508, 11.105], [-9.996, -5.728, 11.14], [-5.972, -2.262, 11.376], [-6.221, 0.072, 11.413], [-4.27, 3.43, 11.526], [-13.279, -8.1, 11.548], [-6.042, -5.402, 11.546], [-8.247, -1.822, 11.675], [-4.114, -1.167, 12.073], [-10.514, -2.09, 12.173], [-6.9, 2.333, 12.185], [-10.92, -7.592, 12.435], [-8.202, -5.752, 12.747], [-7.337, -3.689, 12.777], [-14.101, -4.577, 13.0], [-4.629, 0.899, 12.948], [-12.466, -2.878, 13.272], [-2.968, 2.379, 13.187], [-5.11, -3.35, 13.238], [-12.719, -6.59, 13.464], [-12.286, -9.099, 13.497], [-10.704, -4.978, 13.648], [-5.217, 3.205, 13.767], [-2.046, 0.016, 13.89], [-8.622, -0.278, 13.886], [-9.046, -2.88, 13.988], [-6.536, 1.016, 14.107], [-10.516, -7.67, 14.652], [-5.359, -1.385, 14.853], [-6.819, -4.455, 14.843], [-14.673, -6.954, 15.038], [-8.074, -6.722, 15.046], [-13.309, -4.552, 15.167], [-4.157, 1.034, 15.155], [-11.042, -3.42, 15.546], [-1.867, 1.96, 15.611], [-4.498, -3.63, 15.631], [-12.347, -6.83, 16.034], [-9.704, -1.178, 15.991], [-3.091, -1.294, 15.924], [-10.098, -5.77, 16.256], [-7.308, -0.352, 16.164], [-0.845, -0.334, 16.271], [-11.356, -9.132, 16.627], [-8.69, -3.509, 16.489], [-6.07, 1.996, 16.525], [-3.824, 2.95, 17.047], [-9.126, -8.039, 16.931], [-6.415, -2.564, 16.879], [-14.285, -5.858, 17.368], [-7.802, -5.783, 17.365], [-5.085, -0.327, 17.272], [-12.011, -4.768, 17.566], [-5.458, -4.841, 17.622], [-2.81, 0.655, 17.628], [-13.294, -8.123, 18.028], [-10.727, -2.473, 17.931], [-4.114, -2.564, 17.934], [-11.05, -7.061, 18.276], [-8.39, -1.538, 18.162], [-1.84, -1.605, 18.28], [-9.734, -4.823, 18.653], [-7.065, 0.67, 18.603], [-0.538, 0.641, 18.746], [-7.435, -3.827, 18.904], [-4.804, 1.564, 18.983], [-10.091, -9.354, 19.003], [-8.804, -7.102, 19.408], [-6.089, -1.574, 19.283], [-3.482, 3.918, 19.417], [-12.97, -6.065, 19.579], [-6.521, -6.042, 19.656], [-3.773, -0.656, 19.665], [-11.718, -3.834, 19.987], [-5.129, -3.883, 20.023], [-2.508, 1.561, 20.067], [-9.451, -2.755, 20.213], [-6.771, 2.582, 20.314], [-12.071, -8.366, 20.382], [-10.711, -6.312, 20.95], [-8.142, -0.58, 20.58], [-1.498, -0.649, 20.745], [-8.498, -5.029, 20.906], [-5.811, 0.219, 21.036], [-14.947, -5.048, 21.064]]}}, {"contact_face": "(110)", "contact_strains_percent": [1.1, -5.4], "area_angstrom2": 87.0, "formula": "Ge49Ni74Sb18Si51", "electron_barrier_eV": 0.67, "hole_barrier_eV": 0.37, "interface_energy_J_per_m2": -0.01, "depth_of_the_deepest_atom_whose_bonding_differs_from_the_bulks_angstrom": 4.1, "k_mesh": [4, 2, 1], "largest_force_eV_per_angstrom": 0.062, "relaxation_settled": true, "thickest_mixed_layer_angstrom": 2.5, "contact_atoms": 92, "contact_atoms_over_3.6_angstrom_from_the_semiconductors": 44, "structure_from_the_learned_potential": {"lattice_angstrom": [[7.841, 0.0, 0.0], [0.0, 11.089, 0.0], [0.614, 4.745, 36.145]], "species": ["Sb", "Sb", "Sb", "Sb", "Sb", "Sb", "Ni", "Ni", "Ni", "Ni", "Ni", "Ni", "Ni", "Ni", "Ni", "Ni", "Ni", "Si", "Ni", "Si", "Ni", "Si", "Ni", "Si", "Ge", "Ge", "Ni", "Ge", "Ge", "Ni", "Ni", "Ni", "Ni", "Ni", "Si", "Si", "Ge", "Ge", "Ge", "Si", "Si", "Ge", "Si", "Ge", "Ge", "Si", "Si", "Si", "Ge", "Ge", "Si", "Si", "Si", "Si", "Ge", "Ge", "Ge", "Ge", "Si", "Si", "Si", "Si", "Ge", "Ge", "Ge", "Ge", "Si", "Si", "Si", "Si", "Ge", "Ge", "Ge", "Ge", "Si", "Si", "Si", "Si", "Ge", "Ge", "Ge", "Ge", "Si", "Si", "Si", "Si", "Ge", "Ge", "Ge", "Ge", "Si", "Si", "Si", "Si", "Ge", "Ge", "Ge", "Ge", "Si", "Si", "Si", "Si", "Ge", "Ge", "Ge", "Ge", "Ge", "Ge", "Ge", "Si", "Si", "Si", "Ge", "Si", "Si", "Ge", "Ni", "Ge", "Ni", "Ni", "Ge", "Ni", "Ni", "Si", "Ge", "Ge", "Si", "Si", "Si", "Si", "Si", "Ni", "Ni", "Ni", "Ni", "Ni", "Ni", "Ni", "Ni", "Ni", "Ni", "Ni", "Ni", "Ni", "Sb", "Sb", "Sb", "Sb", "Sb", "Sb", "Ni", "Ni", "Ni", "Ni", "Ni", "Ni", "Ni", "Ni", "Ni", "Ni", "Ni", "Ni", "Ni", "Ni", "Ni", "Ni", "Ni", "Ni", "Sb", "Sb", "Sb", "Sb", "Sb", "Sb", "Ni", "Ni", "Ni", "Ni", "Ni", "Ni", "Ni", "Ni", "Ni", "Ni", "Ni", "Ni", "Ni", "Ni", "Ni", "Ni", "Ni", "Ni"], "cartesian_positions_angstrom": [[2.285, 2.068, -15.29], [4.882, 9.537, -15.263], [7.456, 5.793, -15.241], [5.742, 2.771, -15.234], [3.143, 6.362, -15.221], [0.604, 10.132, -15.206], [1.028, 7.746, -14.446], [5.395, 7.057, -14.403], [6.394, 0.461, -14.403], [0.148, 3.3, -14.215], [3.542, 3.982, -14.2], [3.011, 10.921, -14.16], [1.502, 5.259, -13.526], [6.659, 9.02, -13.501], [3.352, 8.358, -13.471], [5.799, 4.712, -13.464], [0.868, 1.056, -13.353], [4.742, 0.909, -12.991], [7.361, 6.726, -12.727], [1.935, 3.124, -12.609], [3.718, 6.045, -12.505], [1.689, 7.317, -12.322], [6.575, 2.133, -12.262], [5.265, 7.724, -12.203], [2.131, 9.953, -12.193], [7.021, 10.868, -12.161], [4.548, 9.955, -12.0], [4.522, 3.41, -11.975], [7.563, 4.3, -11.973], [2.86, 1.063, -11.844], [0.251, 8.956, -11.214], [5.735, 5.741, -11.1], [1.705, 5.394, -11.056], [2.715, 3.147, -10.468], [3.777, 5.169, -10.216], [4.171, 11.027, -10.038], [6.486, 7.625, -9.944], [6.123, 1.391, -9.919], [1.297, 7.327, -9.797], [7.604, 5.379, -9.758], [0.045, 10.771, -9.698], [1.979, 1.056, -9.672], [1.982, 2.778, -7.968], [3.963, 4.138, -8.0], [3.937, 9.733, -7.955], [5.903, 2.72, -7.905], [5.89, 8.363, -7.76], [1.948, 8.37, -7.761], [-0.022, 4.097, -7.777], [7.825, 9.724, -7.581], [0.008, 0.111, -5.78], [0.009, 5.542, -5.871], [3.907, -0.019, -5.927], [3.92, 5.477, -5.945], [5.86, 6.887, -5.88], [5.842, 1.4, -5.894], [1.994, 6.899, -5.875], [1.998, 1.436, -5.917], [1.96, 2.772, -3.921], [1.96, 8.317, -3.921], [5.881, 2.772, -3.921], [5.881, 8.317, -3.921], [0.0, 9.703, -3.921], [0.0, 4.158, -3.921], [3.921, 9.703, -3.921], [3.921, 4.158, -3.921], [3.921, 5.545, -1.96], [3.921, 0.0, -1.96], [0.0, 5.545, -1.96], [0.0, 0.0, -1.96], [1.96, 1.386, -1.96], [1.96, 6.931, -1.96], [5.881, 1.386, -1.96], [5.881, 6.931, -1.96], [5.881, 8.317, 0.0], [5.881, 2.772, 0.0], [1.96, 8.317, 0.0], [1.96, 2.772, 0.0], [3.921, 4.158, 0.0], [3.921, 9.703, 0.0], [0.0, 4.158, 0.0], [0.0, 9.703, 0.0], [0.0, 0.0, 1.96], [0.0, 5.545, 1.96], [3.921, 0.0, 1.96], [3.921, 5.545, 1.96], [5.881, 6.931, 1.96], [5.881, 1.386, 1.96], [1.96, 6.931, 1.96], [1.96, 1.386, 1.96], [1.96, 2.772, 3.921], [1.96, 8.317, 3.921], [5.881, 2.772, 3.921], [5.881, 8.317, 3.921], [0.0, 9.703, 3.921], [0.0, 4.158, 3.921], [3.921, 9.703, 3.921], [3.921, 4.158, 3.921], [3.935, 5.529, 5.939], [3.929, 0.033, 5.81], [-0.033, 5.53, 5.88], [0.055, 0.048, 5.837], [1.992, 1.438, 5.9], [1.954, 6.879, 5.84], [5.885, 1.404, 5.888], [5.876, 6.974, 5.994], [0.241, 9.68, 7.706], [3.829, 9.636, 7.642], [7.657, 4.196, 7.865], [6.071, 8.428, 8.007], [1.947, 2.561, 8.058], [3.363, 0.402, 9.325], [3.268, 4.598, 8.077], [2.032, 8.06, 7.913], [5.693, 2.786, 7.884], [5.977, 0.843, 9.377], [0.045, 2.253, 9.18], [0.932, 0.035, 9.664], [3.979, 2.597, 9.368], [5.018, 9.763, 9.66], [0.032, 5.608, 9.871], [2.334, 6.393, 9.545], [6.538, 7.726, 10.139], [0.911, 7.992, 10.444], [3.2, 9.825, 11.207], [4.241, 7.422, 10.143], [3.631, 4.616, 10.568], [1.166, 2.812, 10.991], [5.398, 2.674, 11.295], [6.676, 9.934, 11.176], [5.876, 6.127, 11.629], [7.146, 4.052, 11.604], [0.979, 9.893, 11.765], [-0.536, 1.221, 11.402], [4.805, 0.454, 11.518], [1.716, 4.962, 11.613], [3.175, 2.678, 11.908], [0.104, 6.668, 12.215], [2.561, 7.666, 11.921], [5.125, 8.529, 12.134], [4.713, 4.544, 12.536], [3.307, 10.008, 13.43], [0.841, 2.664, 13.208], [6.775, 10.586, 13.274], [1.259, 0.309, 13.951], [2.378, 4.531, 14.025], [6.612, 3.996, 14.139], [4.778, 0.926, 14.011], [-0.397, 8.214, 14.066], [3.936, 7.539, 14.14], [-0.79, 1.536, 14.93], [1.85, 8.841, 15.012], [4.526, 5.2, 15.02], [5.299, 9.509, 14.944], [0.199, 5.861, 14.932], [2.72, 2.149, 14.906], [-0.238, 10.246, 15.74], [2.408, 6.5, 15.85], [4.988, 2.834, 15.781], [0.72, 3.398, 15.766], [3.261, 10.799, 15.787], [5.931, 7.1, 15.815], [5.518, 0.387, 16.614], [0.303, 7.778, 16.655], [2.932, 4.064, 16.659], [1.146, 1.02, 16.601], [3.771, 8.42, 16.666], [6.416, 4.72, 16.659], [3.404, 1.706, 17.488], [6.027, 9.124, 17.493], [0.827, 5.396, 17.5], [6.944, 2.281, 17.484], [1.685, 9.693, 17.504], [4.349, 5.97, 17.535], [1.348, 2.97, 18.364], [3.939, 10.374, 18.353], [6.596, 6.689, 18.355], [-0.416, 11.013, 18.351], [2.21, 7.319, 18.344], [4.846, 3.58, 18.35], [1.823, 0.61, 19.204], [4.441, 8.008, 19.205], [-0.745, 4.312, 19.208], [2.792, 4.823, 19.204], [5.35, 1.162, 19.189], [0.124, 8.563, 19.211], [-0.244, 1.871, 20.06], [2.348, 9.222, 20.096], [5.056, 5.564, 20.063], [3.245, 2.486, 20.079], [5.814, 9.889, 20.046], [0.647, 6.223, 20.009]]}, "structure_relaxed_in_r2scan": {"lattice_angstrom": [[7.841, 0.0, 0.0], [0.0, 11.089, 0.0], [0.603, 4.727, 36.133]], "species": ["Sb", "Sb", "Sb", "Sb", "Sb", "Sb", "Ni", "Ni", "Ni", "Ni", "Ni", "Ni", "Ni", "Ni", "Ni", "Ni", "Ni", "Si", "Ni", "Si", "Ni", "Si", "Ni", "Si", "Ge", "Ge", "Ni", "Ge", "Ge", "Ni", "Ni", "Ni", "Ni", "Ni", "Si", "Si", "Ge", "Ge", "Ge", "Si", "Si", "Ge", "Si", "Ge", "Ge", "Si", "Si", "Si", "Ge", "Ge", "Si", "Si", "Si", "Si", "Ge", "Ge", "Ge", "Ge", "Si", "Si", "Si", "Si", "Ge", "Ge", "Ge", "Ge", "Si", "Si", "Si", "Si", "Ge", "Ge", "Ge", "Ge", "Si", "Si", "Si", "Si", "Ge", "Ge", "Ge", "Ge", "Si", "Si", "Si", "Si", "Ge", "Ge", "Ge", "Ge", "Si", "Si", "Si", "Si", "Ge", "Ge", "Ge", "Ge", "Si", "Si", "Si", "Si", "Ge", "Ge", "Ge", "Ge", "Ge", "Ge", "Ge", "Si", "Si", "Si", "Ge", "Si", "Si", "Ge", "Ni", "Ge", "Ni", "Ni", "Ge", "Ni", "Ni", "Si", "Ge", "Ge", "Si", "Si", "Si", "Si", "Si", "Ni", "Ni", "Ni", "Ni", "Ni", "Ni", "Ni", "Ni", "Ni", "Ni", "Ni", "Ni", "Ni", "Sb", "Sb", "Sb", "Sb", "Sb", "Sb", "Ni", "Ni", "Ni", "Ni", "Ni", "Ni", "Ni", "Ni", "Ni", "Ni", "Ni", "Ni", "Ni", "Ni", "Ni", "Ni", "Ni", "Ni", "Sb", "Sb", "Sb", "Sb", "Sb", "Sb", "Ni", "Ni", "Ni", "Ni", "Ni", "Ni", "Ni", "Ni", "Ni", "Ni", "Ni", "Ni", "Ni", "Ni", "Ni", "Ni", "Ni", "Ni"], "cartesian_positions_angstrom": [[2.27, 2.062, -15.294], [4.898, 9.556, -15.254], [7.466, 5.788, -15.236], [5.738, 2.785, -15.237], [3.129, 6.361, -15.223], [0.592, 10.135, -15.22], [1.04, 7.763, -14.453], [5.388, 7.043, -14.434], [6.446, 0.479, -14.422], [0.126, 3.296, -14.204], [3.541, 3.95, -14.197], [2.973, 10.894, -14.2], [1.506, 5.239, -13.53], [6.646, 8.992, -13.51], [3.373, 8.33, -13.45], [5.779, 4.723, -13.465], [0.856, 1.044, -13.357], [4.733, 0.833, -13.048], [7.373, 6.683, -12.758], [1.94, 3.096, -12.641], [3.706, 5.98, -12.517], [1.686, 7.316, -12.327], [6.543, 2.109, -12.252], [5.262, 7.66, -12.228], [2.119, 9.94, -12.222], [6.988, 10.849, -12.167], [4.602, 9.919, -11.986], [4.517, 3.374, -11.951], [7.536, 4.27, -11.954], [2.875, 1.025, -11.857], [0.23, 8.967, -11.21], [5.721, 5.732, -11.091], [1.672, 5.395, -11.075], [2.657, 3.111, -10.522], [3.752, 5.116, -10.213], [4.192, 11.028, -10.048], [6.47, 7.635, -9.945], [6.121, 1.405, -9.894], [1.273, 7.331, -9.8], [7.592, 5.38, -9.746], [0.023, 10.778, -9.686], [1.982, 1.042, -9.668], [1.99, 2.79, -7.954], [3.962, 4.195, -7.955], [3.924, 9.736, -7.959], [5.908, 2.756, -7.889], [5.881, 8.36, -7.745], [1.946, 8.359, -7.753], [-0.005, 4.12, -7.763], [7.825, 9.711, -7.582], [0.007, 0.107, -5.786], [0.016, 5.552, -5.862], [3.906, -0.017, -5.926], [3.928, 5.504, -5.908], [5.871, 6.893, -5.865], [5.839, 1.399, -5.897], [1.994, 6.906, -5.863], [1.996, 1.435, -5.917], [1.96, 2.772, -3.921], [1.96, 8.317, -3.921], [5.881, 2.772, -3.921], [5.881, 8.317, -3.921], [0.0, 9.703, -3.921], [0.0, 4.158, -3.921], [3.921, 9.703, -3.921], [3.921, 4.158, -3.921], [3.921, 5.545, -1.96], [3.921, 0.0, -1.96], [0.0, 5.545, -1.96], [0.0, 0.0, -1.96], [1.96, 1.386, -1.96], [1.96, 6.931, -1.96], [5.881, 1.386, -1.96], [5.881, 6.931, -1.96], [5.881, 8.317, 0.0], [5.881, 2.772, 0.0], [1.96, 8.317, 0.0], [1.96, 2.772, 0.0], [3.921, 4.158, 0.0], [3.921, 9.703, 0.0], [0.0, 4.158, 0.0], [0.0, 9.703, 0.0], [0.0, 0.0, 1.96], [0.0, 5.545, 1.96], [3.921, 0.0, 1.96], [3.921, 5.545, 1.96], [5.881, 6.931, 1.96], [5.881, 1.386, 1.96], [1.96, 6.931, 1.96], [1.96, 1.386, 1.96], [1.96, 2.772, 3.921], [1.96, 8.317, 3.921], [5.881, 2.772, 3.921], [5.881, 8.317, 3.921], [0.0, 9.703, 3.921], [0.0, 4.158, 3.921], [3.921, 9.703, 3.921], [3.921, 4.158, 3.921], [3.935, 5.532, 5.926], [3.936, 0.038, 5.813], [-0.032, 5.534, 5.866], [0.08, 0.045, 5.837], [2.002, 1.454, 5.896], [1.953, 6.879, 5.831], [5.906, 1.399, 5.893], [5.875, 6.989, 6.004], [0.258, 9.686, 7.713], [3.858, 9.616, 7.63], [7.652, 4.229, 7.877], [6.094, 8.439, 8.002], [1.972, 2.569, 8.063], [3.403, 0.433, 9.313], [3.183, 4.657, 8.078], [2.045, 8.049, 7.906], [5.721, 2.772, 7.888], [6.018, 0.834, 9.383], [0.059, 2.276, 9.161], [0.974, 0.079, 9.65], [3.988, 2.649, 9.356], [5.027, 9.781, 9.665], [0.016, 5.606, 9.907], [2.308, 6.426, 9.562], [6.529, 7.72, 10.156], [0.875, 7.986, 10.532], [3.242, 9.819, 11.203], [4.224, 7.429, 10.207], [3.593, 4.624, 10.571], [1.135, 2.831, 11.014], [5.387, 2.678, 11.279], [6.698, 9.901, 11.179], [5.852, 6.118, 11.616], [7.126, 4.047, 11.649], [1.017, 9.95, 11.736], [-0.508, 1.215, 11.39], [4.832, 0.468, 11.53], [1.697, 4.992, 11.642], [3.157, 2.7, 11.882], [0.061, 6.646, 12.268], [2.539, 7.675, 11.972], [5.174, 8.506, 12.2], [4.714, 4.512, 12.516], [3.296, 10.002, 13.422], [0.826, 2.645, 13.237], [6.789, 10.574, 13.272], [1.262, 0.294, 13.97], [2.42, 4.483, 14.015], [6.588, 3.979, 14.158], [4.771, 0.904, 14.033], [-0.426, 8.221, 14.095], [3.918, 7.552, 14.175], [-0.803, 1.53, 14.929], [1.827, 8.83, 15.014], [4.517, 5.212, 15.024], [5.294, 9.508, 14.933], [0.243, 5.823, 14.833], [2.714, 2.118, 14.916], [-0.236, 10.25, 15.757], [2.394, 6.495, 15.854], [4.967, 2.841, 15.788], [0.722, 3.389, 15.77], [3.258, 10.774, 15.798], [5.957, 7.064, 15.81], [5.505, 0.385, 16.606], [0.298, 7.759, 16.655], [2.914, 4.055, 16.656], [1.139, 1.023, 16.593], [3.771, 8.418, 16.657], [6.422, 4.711, 16.666], [3.397, 1.702, 17.492], [6.021, 9.119, 17.47], [0.823, 5.397, 17.489], [6.933, 2.272, 17.482], [1.674, 9.691, 17.499], [4.336, 5.963, 17.528], [1.332, 2.961, 18.362], [3.928, 10.364, 18.35], [6.563, 6.69, 18.348], [-0.413, 11.0, 18.348], [2.215, 7.318, 18.33], [4.838, 3.565, 18.358], [1.804, 0.626, 19.195], [4.416, 8.022, 19.214], [-0.754, 4.322, 19.189], [2.79, 4.796, 19.19], [5.341, 1.14, 19.177], [0.113, 8.546, 19.184], [-0.264, 1.846, 20.057], [2.32, 9.213, 20.078], [5.044, 5.558, 20.07], [3.251, 2.479, 20.094], [5.809, 9.88, 20.017], [0.639, 6.233, 19.966]]}}, {"contact_face": "(010)", "contact_strains_percent": [0.1, -4.9], "area_angstrom2": 108.7, "formula": "Ge65Ni104Sb30Si65", "electron_barrier_eV": 0.74, "hole_barrier_eV": 0.3, "interface_energy_J_per_m2": 0.15, "rough_electron_barriers_at_the_semiconductors_upper_and_lower_faces_from_the_field_in_its_middle_eV": [0.69, 0.79], "depth_of_the_deepest_atom_whose_bonding_differs_from_the_bulks_angstrom": 4.0, "k_mesh": [4, 2, 1], "largest_force_eV_per_angstrom": 0.062, "relaxation_settled": true, "thickest_mixed_layer_angstrom": 4.4, "contact_atoms": 134, "contact_atoms_over_3.6_angstrom_from_the_semiconductors": 75, "structure_from_the_learned_potential": {"lattice_angstrom": [[-7.841, 5.545, 0.0], [-3.921, -11.089, 0.0], [-5.658, -2.449, 40.526]], "species": ["Ni", "Ni", "Ni", "Ni", "Ni", "Ni", "Ni", "Sb", "Sb", "Sb", "Sb", "Sb", "Ni", "Sb", "Ni", "Ni", "Si", "Ni", "Ni", "Ni", "Ni", "Ni", "Si", "Ni", "Ni", "Ni", "Ge", "Si", "Ni", "Ni", "Ge", "Si", "Ni", "Ni", "Si", "Ni", "Ge", "Ge", "Ge", "Ni", "Ni", "Ni", "Ni", "Ni", "Ni", "Ni", "Ge", "Ge", "Si", "Ge", "Si", "Ge", "Si", "Si", "Si", "Ge", "Ni", "Si", "Si", "Si", "Si", "Si", "Ge", "Ge", "Ge", "Ge", "Ge", "Si", "Si", "Si", "Si", "Si", "Ge", "Ge", "Ge", "Ge", "Ge", "Si", "Si", "Si", "Si", "Si", "Ge", "Ge", "Ge", "Ge", "Ge", "Si", "Si", "Si", "Si", "Si", "Ge", "Ge", "Ge", "Ge", "Ge", "Si", "Si", "Si", "Si", "Si", "Ge", "Ge", "Ge", "Ge", "Ge", "Si", "Si", "Si", "Si", "Si", "Ge", "Ge", "Ge", "Ge", "Ge", "Si", "Si", "Si", "Si", "Si", "Ge", "Ge", "Ge", "Ge", "Ge", "Si", "Si", "Si", "Si", "Si", "Ge", "Ge", "Ge", "Ge", "Ge", "Ge", "Si", "Ge", "Ge", "Si", "Si", "Ge", "Si", "Ge", "Si", "Si", "Si", "Ge", "Ge", "Ge", "Si", "Si", "Ge", "Ge", "Si", "Ni", "Ni", "Ni", "Ge", "Ge", "Ge", "Si", "Si", "Ge", "Si", "Ni", "Si", "Si", "Ge", "Ni", "Ni", "Ni", "Ni", "Ni", "Ni", "Ni", "Ni", "Ni", "Ni", "Sb", "Ni", "Ni", "Sb", "Ni", "Ni", "Sb", "Ni", "Sb", "Sb", "Sb", "Ni", "Ni", "Ni", "Ni", "Ni", "Ni", "Ni", "Ni", "Ni", "Ni", "Ni", "Ni", "Sb", "Sb", "Sb", "Sb", "Sb", "Sb", "Ni", "Ni", "Ni", "Ni", "Ni", "Ni", "Ni", "Ni", "Ni", "Ni", "Ni", "Ni", "Ni", "Ni", "Ni", "Ni", "Ni", "Ni", "Sb", "Sb", "Sb", "Sb", "Sb", "Sb", "Ni", "Ni", "Ni", "Ni", "Ni", "Ni", "Ni", "Ni", "Ni", "Ni", "Ni", "Ni", "Ni", "Ni", "Ni", "Ni", "Ni", "Ni", "Sb", "Sb", "Sb", "Sb", "Sb", "Sb", "Ni", "Ni", "Ni", "Ni", "Ni", "Ni"], "cartesian_positions_angstrom": [[-0.337, -0.849, -16.524], [-4.277, -2.714, -16.306], [-2.341, -6.334, -16.285], [-6.259, 1.131, -16.284], [-6.271, -8.125, -16.176], [-4.892, -5.863, -15.598], [-4.675, 2.705, -15.087], [-5.667, -0.923, -15.084], [-7.589, -5.998, -15.147], [-9.384, -2.818, -14.975], [-1.39, 0.771, -15.012], [-2.863, -4.295, -14.942], [-10.432, -5.369, -14.907], [-7.266, 3.026, -14.923], [-6.041, -3.789, -14.82], [-8.194, 0.372, -14.785], [-5.252, -7.63, -14.249], [-3.104, -6.585, -13.795], [-4.085, -2.388, -13.842], [-3.734, -9.061, -13.573], [-7.384, -1.942, -13.569], [-6.032, 1.058, -13.299], [-4.033, 2.263, -13.015], [-1.178, -3.229, -13.228], [-5.5, -5.768, -13.025], [-9.308, -6.94, -13.194], [-2.466, -0.92, -12.978], [-9.942, -4.769, -12.731], [-7.902, 4.98, -12.72], [-5.903, -8.338, -12.113], [-8.882, -0.27, -12.634], [-5.575, -3.546, -12.506], [-3.341, -4.507, -12.287], [-9.532, -2.567, -12.195], [-5.689, -0.986, -12.144], [-7.715, -4.455, -13.074], [-7.392, -6.523, -11.788], [-6.862, 3.071, -11.683], [-3.881, -7.114, -11.65], [-4.051, 0.558, -11.539], [-3.833, -2.237, -11.46], [-3.659, -9.484, -11.116], [-8.089, 1.235, -11.098], [-1.377, -1.994, -11.123], [-7.2, -2.548, -11.17], [-9.826, -5.96, -10.857], [-5.892, -9.519, -10.083], [-9.332, -3.617, -10.069], [-0.255, -0.345, -10.089], [-2.221, -3.841, -9.987], [-2.94, -0.727, -9.982], [-5.82, 1.287, -9.963], [-7.571, -0.598, -9.989], [-4.033, -5.408, -9.926], [-7.889, -5.597, -9.63], [-6.034, -4.051, -9.745], [-5.311, -1.088, -9.828], [-5.907, -2.669, -7.808], [-5.879, -8.339, -7.944], [-5.9, 2.689, -7.932], [-9.83, -2.726, -7.872], [-1.966, -2.823, -7.79], [-3.945, -6.869, -7.934], [-7.839, 4.122, -7.902], [-3.862, -1.362, -7.783], [-7.908, -1.341, -7.739], [-7.868, -7.024, -7.749], [-3.9, 0.049, -5.87], [-7.841, -5.536, -5.873], [0.014, -0.034, -5.924], [-3.942, -5.569, -5.903], [-7.838, 0.043, -5.833], [-5.865, -4.147, -5.88], [-5.879, 1.404, -5.9], [-1.981, -4.192, -5.845], [-1.917, 1.4, -5.926], [-9.817, -4.157, -5.918], [-5.881, -8.317, -3.921], [-5.881, -2.772, -3.921], [-9.802, -2.772, -3.921], [-1.96, -2.772, -3.921], [-5.881, 2.772, -3.921], [-3.921, -1.386, -3.921], [-7.841, -6.931, -3.921], [-7.841, 4.158, -3.921], [-3.921, -6.931, -3.921], [-7.841, -1.386, -3.921], [-3.921, -5.545, -1.96], [-3.921, 0.0, -1.96], [-7.841, 0.0, -1.96], [-11.762, -5.545, -1.96], [-7.841, -5.545, -1.96], [-1.96, 1.386, -1.96], [-5.881, -4.158, -1.96], [-9.802, -4.158, -1.96], [-1.96, -4.158, -1.96], [-5.881, 1.386, -1.96], [-1.96, -2.772, 0.0], [-5.881, -8.317, 0.0], [-5.881, 2.772, 0.0], [-9.802, -2.772, 0.0], [-5.881, -2.772, 0.0], [-3.921, -6.931, 0.0], [-3.921, -1.386, 0.0], [-7.841, -1.386, 0.0], [-7.841, 4.158, 0.0], [-7.841, -6.931, 0.0], [-11.762, -5.545, 1.96], [-3.921, -5.545, 1.96], [-7.841, -5.545, 1.96], [-7.841, 0.0, 1.96], [-3.921, 0.0, 1.96], [-1.96, -4.158, 1.96], [-1.96, 1.386, 1.96], [-5.881, 1.386, 1.96], [-9.802, -4.158, 1.96], [-5.881, -4.158, 1.96], [-9.802, -2.772, 3.921], [-1.96, -2.772, 3.921], [-5.881, -2.772, 3.921], [-5.881, 2.772, 3.921], [-5.881, -8.317, 3.921], [-7.841, 4.158, 3.921], [-3.921, -6.931, 3.921], [-7.841, -6.931, 3.921], [-7.841, -1.386, 3.921], [-3.921, -1.386, 3.921], [-7.83, -0.005, 5.856], [-0.02, -0.01, 5.891], [-3.944, 0.001, 5.885], [-7.865, -5.521, 5.869], [-3.885, -5.566, 5.959], [-9.835, -4.161, 5.879], [-1.943, -4.148, 5.893], [-5.85, -4.19, 5.898], [-5.896, 1.412, 5.914], [-1.974, 1.374, 5.846], [-7.842, -1.508, 7.712], [-5.86, -8.213, 7.691], [-3.891, -1.393, 7.85], [-7.872, -6.925, 7.794], [-1.943, -2.764, 7.866], [-5.934, 2.815, 7.898], [-7.868, 4.226, 7.916], [-9.824, -2.817, 7.863], [-3.894, -6.921, 7.99], [-5.835, -2.818, 7.879], [-7.87, -0.123, 9.588], [-3.871, 0.208, 9.629], [-1.971, -4.25, 9.736], [-5.893, -9.437, 9.677], [-5.982, 1.312, 9.774], [-3.959, -10.904, 9.858], [-7.931, -5.701, 9.846], [-9.768, -4.033, 9.943], [-5.603, -3.975, 9.99], [-4.249, -6.668, 10.528], [-3.726, -4.558, 11.317], [-6.242, -5.722, 11.33], [-4.215, -8.86, 11.319], [-7.666, -1.474, 11.556], [-8.851, -7.102, 11.661], [-3.591, -0.137, 11.928], [-1.486, -3.428, 11.911], [-6.191, -8.03, 12.032], [-0.159, -0.517, 12.151], [-6.169, 1.418, 12.228], [-9.68, -2.916, 12.034], [-7.972, -4.422, 12.356], [-4.004, -2.569, 12.568], [-2.204, -6.063, 12.458], [-6.109, -3.164, 12.085], [-4.091, 2.08, 12.989], [-4.353, -6.849, 12.971], [-5.692, -0.816, 13.035], [-2.067, -1.582, 13.173], [-7.6, 2.931, 13.272], [-1.772, 1.012, 13.146], [-8.044, 0.469, 13.193], [-9.832, -5.339, 13.226], [-7.357, -6.459, 13.449], [-3.453, -8.986, 14.306], [-7.889, -4.159, 14.588], [-5.998, 1.313, 14.56], [-5.434, -5.256, 14.641], [-0.147, -0.467, 14.579], [-4.063, -2.289, 14.771], [-7.428, -1.646, 14.717], [-9.919, -0.519, 14.767], [-1.658, -3.531, 14.846], [-3.521, 0.255, 14.831], [-5.475, 3.807, 14.759], [-4.027, -7.082, 15.936], [-1.441, 1.245, 15.961], [-9.914, -5.067, 15.955], [-7.513, 2.975, 16.058], [-5.545, -0.707, 16.119], [-9.475, -2.623, 16.021], [-7.463, -6.22, 16.066], [-7.91, 0.428, 16.126], [-2.001, -1.345, 16.107], [-5.969, -3.274, 16.159], [-3.62, -4.455, 16.166], [-4.029, 2.304, 16.162], [-8.008, -4.187, 17.439], [-6.021, 1.379, 17.469], [-5.992, -7.878, 17.401], [-2.108, -6.081, 17.432], [-4.026, -2.314, 17.481], [-0.08, -0.444, 17.405], [-5.493, 3.941, 17.431], [-7.451, -1.656, 17.471], [-3.471, 0.237, 17.462], [-3.456, -9.022, 17.441], [-5.479, -5.386, 17.447], [-1.572, -3.497, 17.484], [-9.893, -5.102, 18.845], [-7.95, 0.43, 18.834], [-4.005, 2.304, 18.826], [-4.011, -6.975, 18.819], [-5.975, -3.267, 18.825], [-2.01, -1.374, 18.8], [-7.49, -6.252, 18.799], [-5.516, -0.699, 18.833], [-1.56, 1.158, 18.801], [-9.432, -2.563, 18.844], [-3.56, -4.433, 18.822], [-7.482, 3.003, 18.804], [-5.488, 3.908, 20.198], [-7.438, -1.638, 20.208], [-3.495, 0.232, 20.187], [-3.524, -9.035, 20.201], [-5.489, -5.349, 20.176], [-1.553, -3.467, 20.188], [-7.983, -4.189, 20.231], [-6.027, 1.382, 20.212], [-6.012, -7.879, 20.179], [-2.106, -6.028, 20.198], [-4.017, -2.318, 20.164], [-0.138, -0.48, 20.188], [-7.469, -6.277, 21.53], [-5.47, -0.732, 21.512], [-1.582, 1.14, 21.562], [-9.435, -2.564, 21.529], [-3.539, -4.401, 21.509], [-7.481, 3.012, 21.568], [-9.962, -5.139, 21.601], [-7.964, 0.456, 21.562], [-4.0, 2.296, 21.568], [-4.008, -6.949, 21.562], [-5.908, -3.234, 21.516], [-2.033, -1.38, 21.55], [-8.024, -4.214, 22.945], [-6.025, 1.265, 22.948], [-6.021, -7.919, 23.015], [-2.086, -6.079, 22.985], [-3.963, -2.302, 22.999], [-0.229, -0.557, 23.084], [-5.495, 3.884, 22.9], [-7.489, -1.612, 22.917], [-3.54, 0.218, 22.942], [-3.549, -9.035, 22.899], [-5.492, -5.362, 22.838], [-1.631, -3.484, 22.92]]}, "structure_relaxed_in_r2scan": {"lattice_angstrom": [[-7.841, 5.545, 0.0], [-3.921, -11.089, 0.0], [-5.645, -2.445, 40.52]], "species": ["Ni", "Ni", "Ni", "Ni", "Ni", "Ni", "Ni", "Sb", "Sb", "Sb", "Sb", "Sb", "Ni", "Sb", "Ni", "Ni", "Si", "Ni", "Ni", "Ni", "Ni", "Ni", "Si", "Ni", "Ni", "Ni", "Ge", "Si", "Ni", "Ni", "Ge", "Si", "Ni", "Ni", "Si", "Ni", "Ge", "Ge", "Ge", "Ni", "Ni", "Ni", "Ni", "Ni", "Ni", "Ni", "Ge", "Ge", "Si", "Ge", "Si", "Ge", "Si", "Si", "Si", "Ge", "Ni", "Si", "Si", "Si", "Si", "Si", "Ge", "Ge", "Ge", "Ge", "Ge", "Si", "Si", "Si", "Si", "Si", "Ge", "Ge", "Ge", "Ge", "Ge", "Si", "Si", "Si", "Si", "Si", "Ge", "Ge", "Ge", "Ge", "Ge", "Si", "Si", "Si", "Si", "Si", "Ge", "Ge", "Ge", "Ge", "Ge", "Si", "Si", "Si", "Si", "Si", "Ge", "Ge", "Ge", "Ge", "Ge", "Si", "Si", "Si", "Si", "Si", "Ge", "Ge", "Ge", "Ge", "Ge", "Si", "Si", "Si", "Si", "Si", "Ge", "Ge", "Ge", "Ge", "Ge", "Si", "Si", "Si", "Si", "Si", "Ge", "Ge", "Ge", "Ge", "Ge", "Ge", "Si", "Ge", "Ge", "Si", "Si", "Ge", "Si", "Ge", "Si", "Si", "Si", "Ge", "Ge", "Ge", "Si", "Si", "Ge", "Ge", "Si", "Ni", "Ni", "Ni", "Ge", "Ge", "Ge", "Si", "Si", "Ge", "Si", "Ni", "Si", "Si", "Ge", "Ni", "Ni", "Ni", "Ni", "Ni", "Ni", "Ni", "Ni", "Ni", "Ni", "Sb", "Ni", "Ni", "Sb", "Ni", "Ni", "Sb", "Ni", "Sb", "Sb", "Sb", "Ni", "Ni", "Ni", "Ni", "Ni", "Ni", "Ni", "Ni", "Ni", "Ni", "Ni", "Ni", "Sb", "Sb", "Sb", "Sb", "Sb", "Sb", "Ni", "Ni", "Ni", "Ni", "Ni", "Ni", "Ni", "Ni", "Ni", "Ni", "Ni", "Ni", "Ni", "Ni", "Ni", "Ni", "Ni", "Ni", "Sb", "Sb", "Sb", "Sb", "Sb", "Sb", "Ni", "Ni", "Ni", "Ni", "Ni", "Ni", "Ni", "Ni", "Ni", "Ni", "Ni", "Ni", "Ni", "Ni", "Ni", "Ni", "Ni", "Ni", "Sb", "Sb", "Sb", "Sb", "Sb", "Sb", "Ni", "Ni", "Ni", "Ni", "Ni", "Ni"], "cartesian_positions_angstrom": [[-0.343, -0.879, -16.53], [-4.254, -2.716, -16.308], [-2.324, -6.32, -16.29], [-6.265, 1.154, -16.223], [-6.257, -8.132, -16.191], [-4.859, -5.855, -15.588], [-4.666, 2.76, -15.115], [-5.668, -0.946, -15.074], [-7.529, -5.975, -15.166], [-9.392, -2.816, -14.973], [-1.39, 0.769, -15.017], [-2.86, -4.306, -14.92], [-10.505, -5.357, -14.884], [-7.269, 3.056, -14.881], [-6.049, -3.769, -14.861], [-8.197, 0.337, -14.777], [-5.239, -7.621, -14.268], [-3.065, -6.565, -13.788], [-4.06, -2.41, -13.849], [-3.747, -9.047, -13.547], [-7.392, -1.961, -13.574], [-6.056, 1.008, -13.292], [-4.083, 2.287, -13.025], [-1.19, -3.228, -13.23], [-5.498, -5.744, -13.068], [-9.285, -6.879, -13.213], [-2.438, -0.919, -13.001], [-9.932, -4.732, -12.726], [-7.887, 4.987, -12.683], [-5.911, -8.388, -12.142], [-8.85, -0.261, -12.596], [-5.606, -3.516, -12.504], [-3.35, -4.481, -12.236], [-9.578, -2.533, -12.164], [-5.703, -0.984, -12.139], [-7.712, -4.472, -13.095], [-7.364, -6.534, -11.796], [-6.823, 3.08, -11.672], [-3.918, -7.092, -11.662], [-4.047, 0.574, -11.567], [-3.854, -2.173, -11.491], [-3.694, -9.472, -11.109], [-8.05, 1.26, -11.104], [-1.385, -1.99, -11.13], [-7.257, -2.527, -11.178], [-9.838, -5.916, -10.861], [-5.899, -9.502, -10.064], [-9.345, -3.605, -10.048], [-0.27, -0.348, -10.081], [-2.194, -3.867, -10.002], [-2.934, -0.708, -9.993], [-5.793, 1.285, -9.935], [-7.566, -0.568, -9.954], [-4.044, -5.411, -9.901], [-7.884, -5.599, -9.641], [-6.043, -4.037, -9.748], [-5.323, -1.059, -9.861], [-5.91, -2.692, -7.787], [-5.897, -8.326, -7.928], [-5.895, 2.681, -7.901], [-9.835, -2.739, -7.84], [-1.963, -2.843, -7.794], [-3.947, -6.875, -7.919], [-7.84, 4.115, -7.897], [-3.864, -1.372, -7.807], [-7.91, -1.356, -7.726], [-7.882, -7.008, -7.748], [-3.902, 0.035, -5.876], [-7.849, -5.536, -5.866], [0.003, -0.038, -5.914], [-3.942, -5.564, -5.889], [-7.843, 0.038, -5.824], [-5.872, -4.152, -5.872], [-5.88, 1.39, -5.883], [-1.981, -4.194, -5.842], [-1.927, 1.398, -5.922], [-9.826, -4.17, -5.902], [-5.881, -8.317, -3.921], [-5.881, -2.772, -3.921], [-9.802, -2.772, -3.921], [-1.96, -2.772, -3.921], [-5.881, 2.772, -3.921], [-3.921, -1.386, -3.921], [-7.841, -6.931, -3.921], [-7.841, 4.158, -3.921], [-3.921, -6.931, -3.921], [-7.841, -1.386, -3.921], [-3.921, -5.545, -1.96], [-3.921, 0.0, -1.96], [-7.841, 0.0, -1.96], [-11.762, -5.545, -1.96], [-7.841, -5.545, -1.96], [-1.96, 1.386, -1.96], [-5.881, -4.158, -1.96], [-9.802, -4.158, -1.96], [-1.96, -4.158, -1.96], [-5.881, 1.386, -1.96], [-1.96, -2.772, 0.0], [-5.881, -8.317, 0.0], [-5.881, 2.772, 0.0], [-9.802, -2.772, 0.0], [-5.881, -2.772, 0.0], [-3.921, -6.931, 0.0], [-3.921, -1.386, 0.0], [-7.841, -1.386, 0.0], [-7.841, 4.158, 0.0], [-7.841, -6.931, 0.0], [-11.762, -5.545, 1.96], [-3.921, -5.545, 1.96], [-7.841, -5.545, 1.96], [-7.841, 0.0, 1.96], [-3.921, 0.0, 1.96], [-1.96, -4.158, 1.96], [-1.96, 1.386, 1.96], [-5.881, 1.386, 1.96], [-9.802, -4.158, 1.96], [-5.881, -4.158, 1.96], [-9.802, -2.772, 3.921], [-1.96, -2.772, 3.921], [-5.881, -2.772, 3.921], [-5.881, 2.772, 3.921], [-5.881, -8.317, 3.921], [-7.841, 4.158, 3.921], [-3.921, -6.931, 3.921], [-7.841, -6.931, 3.921], [-7.841, -1.386, 3.921], [-3.921, -1.386, 3.921], [-7.832, -0.01, 5.856], [-0.014, -0.01, 5.884], [-3.941, 0.003, 5.88], [-7.862, -5.527, 5.868], [-3.886, -5.554, 5.95], [-9.829, -4.169, 5.874], [-1.945, -4.152, 5.884], [-5.853, -4.19, 5.891], [-5.897, 1.401, 5.909], [-1.972, 1.366, 5.843], [-7.854, -1.511, 7.716], [-5.854, -8.224, 7.683], [-3.893, -1.384, 7.847], [-7.864, -6.934, 7.79], [-1.948, -2.756, 7.842], [-5.922, 2.797, 7.89], [-7.852, 4.211, 7.897], [-9.826, -2.833, 7.858], [-3.89, -6.919, 7.974], [-5.842, -2.815, 7.866], [-7.878, -0.124, 9.587], [-3.853, 0.212, 9.641], [-1.94, -4.195, 9.748], [-5.856, -9.451, 9.672], [-5.981, 1.304, 9.777], [-3.95, -10.949, 9.852], [-7.95, -5.748, 9.858], [-9.768, -4.055, 9.943], [-5.564, -3.975, 9.981], [-4.26, -6.636, 10.48], [-3.705, -4.562, 11.302], [-6.248, -5.713, 11.324], [-4.22, -8.802, 11.312], [-7.682, -1.464, 11.553], [-8.904, -7.109, 11.699], [-3.597, -0.171, 11.946], [-1.492, -3.438, 11.942], [-6.191, -8.016, 12.048], [-0.154, -0.544, 12.15], [-6.175, 1.419, 12.223], [-9.67, -2.915, 12.008], [-7.945, -4.394, 12.345], [-3.998, -2.596, 12.567], [-2.22, -6.078, 12.416], [-6.112, -3.124, 12.047], [-4.082, 2.066, 12.966], [-4.397, -6.787, 12.986], [-5.691, -0.817, 13.052], [-2.069, -1.596, 13.203], [-7.594, 2.916, 13.286], [-1.741, 1.02, 13.157], [-8.059, 0.46, 13.209], [-9.8, -5.292, 13.232], [-7.32, -6.433, 13.458], [-3.464, -8.965, 14.265], [-7.908, -4.167, 14.6], [-5.986, 1.339, 14.554], [-5.448, -5.305, 14.723], [-0.12, -0.462, 14.562], [-4.08, -2.26, 14.772], [-7.431, -1.676, 14.707], [-9.952, -0.532, 14.755], [-1.691, -3.548, 14.852], [-3.52, 0.277, 14.824], [-5.478, 3.843, 14.753], [-4.02, -7.109, 15.951], [-1.439, 1.273, 15.935], [-9.925, -5.054, 15.959], [-7.518, 2.977, 16.02], [-5.551, -0.685, 16.09], [-9.47, -2.622, 16.022], [-7.492, -6.224, 16.078], [-7.901, 0.422, 16.052], [-1.991, -1.33, 16.055], [-5.971, -3.27, 16.137], [-3.634, -4.453, 16.173], [-4.034, 2.316, 16.139], [-7.999, -4.177, 17.45], [-6.038, 1.385, 17.451], [-6.0, -7.873, 17.39], [-2.083, -6.07, 17.431], [-4.025, -2.298, 17.471], [-0.09, -0.446, 17.385], [-5.51, 3.933, 17.43], [-7.449, -1.65, 17.449], [-3.468, 0.241, 17.436], [-3.448, -9.024, 17.438], [-5.492, -5.379, 17.453], [-1.57, -3.496, 17.464], [-9.906, -5.11, 18.831], [-7.944, 0.426, 18.828], [-4.015, 2.289, 18.814], [-4.01, -6.984, 18.786], [-5.963, -3.26, 18.822], [-2.013, -1.381, 18.784], [-7.509, -6.271, 18.783], [-5.518, -0.682, 18.83], [-1.57, 1.156, 18.766], [-9.436, -2.558, 18.858], [-3.573, -4.436, 18.81], [-7.491, 3.01, 18.802], [-5.5, 3.899, 20.203], [-7.434, -1.641, 20.198], [-3.49, 0.229, 20.183], [-3.545, -9.041, 20.198], [-5.504, -5.363, 20.168], [-1.571, -3.479, 20.182], [-7.988, -4.199, 20.203], [-6.032, 1.379, 20.208], [-6.018, -7.894, 20.172], [-2.12, -6.033, 20.191], [-4.025, -2.314, 20.164], [-0.161, -0.481, 20.184], [-7.472, -6.281, 21.529], [-5.465, -0.723, 21.527], [-1.59, 1.139, 21.595], [-9.433, -2.564, 21.534], [-3.559, -4.396, 21.503], [-7.504, 3.006, 21.562], [-9.941, -5.119, 21.58], [-7.957, 0.453, 21.557], [-3.982, 2.295, 21.584], [-3.995, -6.95, 21.554], [-5.911, -3.236, 21.507], [-2.03, -1.391, 21.566], [-8.009, -4.212, 22.924], [-6.012, 1.293, 22.936], [-5.989, -7.894, 23.012], [-2.084, -6.08, 22.98], [-3.959, -2.3, 23.009], [-0.198, -0.523, 23.05], [-5.512, 3.887, 22.881], [-7.464, -1.598, 22.905], [-3.536, 0.221, 22.948], [-3.524, -9.004, 22.911], [-5.468, -5.365, 22.832], [-1.646, -3.506, 22.921]]}}, {"contact_face": "(001)", "contact_strains_percent": [1.6, -4.4], "area_angstrom2": 87.0, "formula": "Ge52Ni84Sb26Si53", "electron_barrier_eV": 0.75, "hole_barrier_eV": 0.28, "interface_energy_J_per_m2": 0.15, "rough_electron_barriers_at_the_semiconductors_upper_and_lower_faces_from_the_field_in_its_middle_eV": [0.7, 0.81], "depth_of_the_deepest_atom_whose_bonding_differs_from_the_bulks_angstrom": 5.8, "k_mesh": [4, 2, 1], "largest_force_eV_per_angstrom": 0.093, "relaxation_settled": true, "thickest_mixed_layer_angstrom": 4.3, "contact_atoms": 110, "contact_atoms_over_3.6_angstrom_from_the_semiconductors": 60, "structure_from_the_learned_potential": {"lattice_angstrom": [[3.921, 5.545, 0.0], [-11.762, 5.545, 0.0], [-5.898, 1.278, 40.883]], "species": ["Sb", "Sb", "Sb", "Sb", "Ni", "Ni", "Ni", "Ni", "Ni", "Ni", "Sb", "Ge", "Ni", "Ni", "Ni", "Ni", "Si", "Ni", "Si", "Ni", "Ge", "Si", "Ni", "Si", "Ni", "Ni", "Ni", "Si", "Ni", "Ge", "Ge", "Ni", "Ni", "Ni", "Sb", "Si", "Ge", "Ni", "Ni", "Si", "Ge", "Ge", "Si", "Si", "Ge", "Ge", "Si", "Ge", "Ge", "Si", "Ge", "Si", "Si", "Ge", "Si", "Si", "Si", "Si", "Ge", "Ge", "Ge", "Ge", "Si", "Si", "Si", "Si", "Ge", "Ge", "Ge", "Ge", "Si", "Si", "Si", "Si", "Ge", "Ge", "Ge", "Ge", "Si", "Si", "Si", "Si", "Ge", "Ge", "Ge", "Ge", "Si", "Si", "Si", "Si", "Ge", "Ge", "Ge", "Ge", "Si", "Si", "Si", "Si", "Ge", "Ge", "Ge", "Ge", "Si", "Si", "Si", "Si", "Ge", "Ge", "Ge", "Ge", "Ge", "Ge", "Ge", "Si", "Si", "Ge", "Si", "Si", "Ge", "Ge", "Si", "Ni", "Ni", "Ge", "Ni", "Ni", "Ni", "Ni", "Ge", "Ni", "Ge", "Ge", "Ni", "Ni", "Si", "Ge", "Si", "Si", "Ni", "Si", "Si", "Si", "Ni", "Ni", "Ni", "Si", "Ni", "Sb", "Sb", "Sb", "Sb", "Ni", "Sb", "Ni", "Sb", "Ni", "Sb", "Sb", "Ni", "Ni", "Ni", "Ni", "Ni", "Ni", "Ni", "Ni", "Ni", "Ni", "Ni", "Ni", "Ni", "Ni", "Ni", "Ni", "Ni", "Ni", "Ni", "Ni", "Ni", "Sb", "Sb", "Sb", "Sb", "Sb", "Sb", "Sb", "Sb", "Ni", "Ni", "Ni", "Ni", "Ni", "Ni", "Ni", "Ni", "Ni", "Ni", "Ni", "Ni", "Ni", "Ni", "Ni", "Ni", "Ni", "Ni", "Ni", "Ni", "Ni", "Ni", "Ni", "Ni", "Sb", "Sb", "Sb", "Sb"], "cartesian_positions_angstrom": [[-1.762, 6.746, -16.289], [-6.697, 5.174, -16.271], [-7.687, 9.317, -16.043], [-1.013, 2.515, -16.067], [1.657, 3.053, -15.755], [2.063, 5.682, -15.493], [-2.848, 4.561, -15.526], [-8.815, 6.415, -15.386], [-0.255, 4.771, -15.204], [-11.241, 6.049, -14.991], [-4.628, 7.885, -14.817], [-4.393, 3.147, -14.44], [-5.089, 5.456, -14.275], [-6.656, 3.636, -13.722], [-8.277, 8.176, -13.749], [0.462, 6.558, -13.672], [-7.462, 5.858, -13.716], [0.345, 2.667, -13.713], [1.744, 4.407, -13.659], [-2.096, 3.203, -13.568], [-1.73, 5.573, -13.486], [-1.202, 1.066, -13.406], [-5.32, 9.916, -13.404], [-9.962, 6.539, -13.196], [-3.517, 6.881, -12.799], [-6.021, 7.282, -12.758], [-7.863, 10.419, -12.511], [-5.023, 5.379, -11.905], [1.96, 2.929, -11.806], [-3.482, 2.384, -11.791], [-2.127, 8.328, -11.582], [-2.922, 4.693, -11.582], [-7.186, 4.92, -11.595], [1.656, 5.61, -11.446], [-0.48, 3.568, -11.426], [-4.781, 8.762, -11.446], [-7.542, 8.348, -11.36], [-9.692, 5.365, -11.187], [-5.857, 7.045, -10.2], [-7.866, 10.888, -10.191], [-1.622, 1.626, -9.825], [-9.893, 7.213, -9.843], [0.086, 5.587, -9.771], [-3.977, 5.72, -9.726], [-1.921, 6.912, -9.586], [-7.797, 5.747, -9.549], [-5.886, 8.146, -8.164], [-7.792, 9.678, -8.015], [-3.93, 4.214, -7.839], [-1.944, 2.843, -7.798], [0.038, 4.219, -7.781], [1.971, 2.812, -7.784], [-5.872, 2.84, -7.732], [-7.908, 4.084, -7.763], [-7.842, 5.529, -5.871], [-3.942, 5.574, -5.866], [0.018, -0.056, -5.975], [0.01, 5.584, -5.844], [-5.902, 6.97, -5.977], [-1.961, 6.932, -5.84], [-9.802, 6.906, -5.87], [-1.923, 1.38, -5.882], [-5.881, 8.317, -3.921], [-5.881, 2.772, -3.921], [1.96, 2.772, -3.921], [-1.96, 2.772, -3.921], [-7.841, 4.158, -3.921], [-3.921, 4.158, -3.921], [-7.841, 9.703, -3.921], [0.0, 4.158, -3.921], [-7.841, 5.545, -1.96], [-3.921, 5.545, -1.96], [0.0, 0.0, -1.96], [0.0, 5.545, -1.96], [-5.881, 6.931, -1.96], [-1.96, 6.931, -1.96], [-9.802, 6.931, -1.96], [-1.96, 1.386, -1.96], [-5.881, 8.317, 0.0], [-5.881, 2.772, 0.0], [1.96, 2.772, 0.0], [-1.96, 2.772, 0.0], [-7.841, 4.158, 0.0], [-3.921, 4.158, 0.0], [-7.841, 9.703, 0.0], [0.0, 4.158, 0.0], [-7.841, 5.545, 1.96], [-3.921, 5.545, 1.96], [0.0, 0.0, 1.96], [0.0, 5.545, 1.96], [-5.881, 6.931, 1.96], [-1.96, 6.931, 1.96], [-9.802, 6.931, 1.96], [-1.96, 1.386, 1.96], [-5.881, 8.317, 3.921], [-5.881, 2.772, 3.921], [1.96, 2.772, 3.921], [-1.96, 2.772, 3.921], [-7.841, 4.158, 3.921], [-3.921, 4.158, 3.921], [-7.841, 9.703, 3.921], [0.0, 4.158, 3.921], [-7.858, 5.534, 5.877], [-3.966, 5.655, 6.026], [0.061, -0.122, 6.029], [0.018, 5.51, 5.858], [-6.017, 7.028, 5.888], [-1.92, 6.916, 5.838], [-9.822, 6.91, 5.975], [-1.933, 1.324, 5.872], [-7.161, 8.901, 7.268], [0.088, 3.901, 7.627], [-7.49, 4.26, 7.892], [-5.7, 2.581, 7.914], [-4.018, 6.941, 8.46], [-3.805, 4.208, 8.014], [-9.362, 8.222, 8.034], [-1.843, 2.489, 8.009], [3.242, 5.666, 8.863], [-0.068, 6.168, 8.865], [-5.55, 8.762, 8.991], [1.463, 4.168, 9.518], [-2.154, 6.846, 9.782], [-6.379, 6.269, 9.671], [-2.059, 1.665, 10.11], [-4.125, 5.405, 10.099], [-5.85, 3.73, 10.011], [-1.796, 4.271, 9.537], [-10.454, 5.364, 10.304], [-8.131, 4.712, 10.108], [-9.52, 7.613, 10.463], [-3.77, 2.982, 10.862], [-5.894, 8.862, 11.245], [-0.158, 5.493, 11.132], [-3.771, 7.951, 11.088], [-0.258, 3.05, 11.103], [2.098, 5.359, 11.376], [-2.457, 5.572, 11.696], [-5.606, 6.556, 11.904], [-6.64, 4.515, 12.065], [-7.721, 9.97, 12.308], [-7.66, 7.594, 12.071], [-4.296, 4.495, 12.524], [-1.714, 7.793, 12.221], [-4.106, 8.802, 13.298], [-0.677, 5.826, 13.277], [-7.482, 6.013, 13.69], [1.048, 3.54, 14.016], [-9.812, 5.048, 14.05], [-3.864, 2.64, 14.146], [-4.834, 6.49, 14.228], [0.511, 5.807, 15.227], [-6.826, 3.738, 15.605], [-10.298, 7.121, 15.586], [-7.833, 7.886, 15.556], [-5.37, 8.599, 15.63], [-0.975, 0.942, 15.607], [-1.92, 5.147, 15.709], [-4.374, 4.491, 15.728], [2.208, 4.078, 16.248], [-0.214, 3.367, 16.285], [-1.177, 7.58, 16.386], [-2.653, 2.708, 16.342], [-7.079, 10.288, 16.319], [-8.557, 5.473, 16.35], [-6.15, 6.143, 16.354], [-3.638, 6.88, 16.428], [-0.714, 5.482, 17.886], [-5.617, 4.092, 17.935], [-6.588, 8.231, 17.839], [0.25, 1.295, 17.858], [-3.162, 4.774, 17.97], [-4.122, 8.94, 17.877], [-9.046, 7.543, 17.826], [1.713, 6.154, 17.815], [-1.447, 3.032, 18.529], [-2.422, 7.208, 18.624], [-7.333, 5.818, 18.574], [-8.32, 9.972, 18.477], [-3.896, 2.352, 18.645], [-4.884, 6.507, 18.634], [-9.778, 5.117, 18.568], [0.995, 3.734, 18.545], [-1.957, 5.112, 20.236], [-6.828, 3.734, 20.226], [-7.808, 7.906, 20.123], [-0.98, 0.96, 20.142], [-4.392, 4.422, 20.301], [-5.344, 8.591, 20.195], [-10.266, 7.205, 20.161], [0.487, 5.816, 20.22], [-2.684, 2.69, 20.943], [-3.657, 6.852, 20.969], [-8.554, 5.477, 20.895], [2.226, 4.092, 20.801], [-0.242, 3.376, 20.85], [-1.222, 7.527, 20.984], [-6.116, 6.156, 20.921], [-7.078, 10.333, 20.82], [-0.748, 5.44, 22.482], [-5.62, 4.083, 22.526], [-6.56, 8.286, 22.361], [0.276, 1.338, 22.358], [-3.18, 4.749, 22.554], [-4.123, 8.93, 22.461], [-9.012, 7.567, 22.36], [1.722, 6.153, 22.422], [-1.443, 3.023, 23.219], [-2.436, 7.177, 23.3], [-7.331, 5.84, 23.178], [-8.305, 9.998, 23.029], [-3.929, 2.322, 23.205], [-4.92, 6.497, 23.177], [-9.785, 5.161, 23.114], [1.011, 3.726, 23.036]]}, "structure_relaxed_in_r2scan": {"lattice_angstrom": [[3.921, 5.545, 0.0], [-11.762, 5.545, 0.0], [-5.913, 1.286, 40.873]], "species": ["Sb", "Sb", "Sb", "Sb", "Ni", "Ni", "Ni", "Ni", "Ni", "Ni", "Sb", "Ge", "Ni", "Ni", "Ni", "Ni", "Si", "Ni", "Si", "Ni", "Ge", "Si", "Ni", "Si", "Ni", "Ni", "Ni", "Si", "Ni", "Ge", "Ge", "Ni", "Ni", "Ni", "Sb", "Si", "Ge", "Ni", "Ni", "Si", "Ge", "Ge", "Si", "Si", "Ge", "Ge", "Si", "Ge", "Ge", "Si", "Ge", "Si", "Si", "Ge", "Si", "Si", "Si", "Si", "Ge", "Ge", "Ge", "Ge", "Si", "Si", "Si", "Si", "Ge", "Ge", "Ge", "Ge", "Si", "Si", "Si", "Si", "Ge", "Ge", "Ge", "Ge", "Si", "Si", "Si", "Si", "Ge", "Ge", "Ge", "Ge", "Si", "Si", "Si", "Si", "Ge", "Ge", "Ge", "Ge", "Si", "Si", "Si", "Si", "Ge", "Ge", "Ge", "Ge", "Si", "Si", "Si", "Si", "Ge", "Ge", "Ge", "Ge", "Ge", "Ge", "Ge", "Si", "Si", "Ge", "Si", "Si", "Ge", "Ge", "Si", "Ni", "Ni", "Ge", "Ni", "Ni", "Ni", "Ni", "Ge", "Ni", "Ge", "Ge", "Ni", "Ni", "Si", "Ge", "Si", "Si", "Ni", "Si", "Si", "Si", "Ni", "Ni", "Ni", "Si", "Ni", "Sb", "Sb", "Sb", "Sb", "Ni", "Sb", "Ni", "Sb", "Ni", "Sb", "Sb", "Ni", "Ni", "Ni", "Ni", "Ni", "Ni", "Ni", "Ni", "Ni", "Ni", "Ni", "Ni", "Ni", "Ni", "Ni", "Ni", "Ni", "Ni", "Ni", "Ni", "Ni", "Sb", "Sb", "Sb", "Sb", "Sb", "Sb", "Sb", "Sb", "Ni", "Ni", "Ni", "Ni", "Ni", "Ni", "Ni", "Ni", "Ni", "Ni", "Ni", "Ni", "Ni", "Ni", "Ni", "Ni", "Ni", "Ni", "Ni", "Ni", "Ni", "Ni", "Ni", "Ni", "Sb", "Sb", "Sb", "Sb"], "cartesian_positions_angstrom": [[-1.731, 6.778, -16.272], [-6.68, 5.171, -16.26], [-7.688, 9.311, -16.035], [-0.948, 2.494, -16.052], [1.66, 3.054, -15.701], [2.051, 5.683, -15.476], [-2.878, 4.642, -15.532], [-8.788, 6.455, -15.403], [-0.27, 4.729, -15.121], [-11.247, 5.997, -14.879], [-4.716, 7.865, -14.818], [-4.39, 3.152, -14.48], [-5.105, 5.433, -14.232], [-6.714, 3.62, -13.83], [-8.282, 8.178, -13.728], [0.464, 6.582, -13.653], [-7.476, 5.84, -13.713], [0.367, 2.648, -13.635], [1.737, 4.419, -13.628], [-2.098, 3.226, -13.656], [-1.741, 5.614, -13.482], [-1.222, 1.085, -13.399], [-5.362, 9.917, -13.439], [-9.928, 6.555, -13.138], [-3.56, 6.89, -12.809], [-6.045, 7.258, -12.741], [-7.91, 10.447, -12.47], [-5.017, 5.406, -11.836], [1.998, 2.972, -11.765], [-3.47, 2.444, -11.79], [-2.098, 8.305, -11.641], [-2.906, 4.713, -11.601], [-7.172, 4.87, -11.636], [1.644, 5.678, -11.412], [-0.473, 3.59, -11.406], [-4.748, 8.69, -11.49], [-7.483, 8.412, -11.34], [-9.684, 5.28, -11.18], [-5.864, 7.048, -10.177], [-7.859, 10.884, -10.169], [-1.587, 1.639, -9.801], [-9.879, 7.179, -9.853], [0.08, 5.605, -9.745], [-3.981, 5.723, -9.681], [-1.933, 6.925, -9.598], [-7.793, 5.71, -9.579], [-5.886, 8.142, -8.138], [-7.795, 9.674, -7.993], [-3.94, 4.209, -7.828], [-1.956, 2.846, -7.774], [0.041, 4.206, -7.781], [1.976, 2.79, -7.774], [-5.878, 2.83, -7.727], [-7.915, 4.083, -7.771], [-7.839, 5.527, -5.863], [-3.939, 5.569, -5.86], [0.016, -0.048, -5.958], [0.01, 5.582, -5.839], [-5.902, 6.967, -5.968], [-1.963, 6.93, -5.841], [-9.8, 6.902, -5.86], [-1.929, 1.377, -5.875], [-5.881, 8.317, -3.921], [-5.881, 2.772, -3.921], [1.96, 2.772, -3.921], [-1.96, 2.772, -3.921], [-7.841, 4.158, -3.921], [-3.921, 4.158, -3.921], [-7.841, 9.703, -3.921], [0.0, 4.158, -3.921], [-7.841, 5.545, -1.96], [-3.921, 5.545, -1.96], [0.0, 0.0, -1.96], [0.0, 5.545, -1.96], [-5.881, 6.931, -1.96], [-1.96, 6.931, -1.96], [-9.802, 6.931, -1.96], [-1.96, 1.386, -1.96], [-5.881, 8.317, 0.0], [-5.881, 2.772, 0.0], [1.96, 2.772, 0.0], [-1.96, 2.772, 0.0], [-7.841, 4.158, 0.0], [-3.921, 4.158, 0.0], [-7.841, 9.703, 0.0], [0.0, 4.158, 0.0], [-7.841, 5.545, 1.96], [-3.921, 5.545, 1.96], [0.0, 0.0, 1.96], [0.0, 5.545, 1.96], [-5.881, 6.931, 1.96], [-1.96, 6.931, 1.96], [-9.802, 6.931, 1.96], [-1.96, 1.386, 1.96], [-5.881, 8.317, 3.921], [-5.881, 2.772, 3.921], [1.96, 2.772, 3.921], [-1.96, 2.772, 3.921], [-7.841, 4.158, 3.921], [-3.921, 4.158, 3.921], [-7.841, 9.703, 3.921], [0.0, 4.158, 3.921], [-7.859, 5.551, 5.86], [-4.001, 5.669, 6.002], [0.067, -0.125, 5.962], [0.028, 5.477, 5.876], [-6.038, 7.065, 5.894], [-1.918, 6.878, 5.805], [-9.838, 6.917, 5.969], [-1.932, 1.319, 5.894], [-7.206, 8.931, 7.266], [0.063, 3.861, 7.66], [-7.554, 4.217, 7.841], [-5.721, 2.521, 7.859], [-3.927, 6.994, 8.505], [-3.818, 4.336, 8.075], [-9.373, 8.194, 8.044], [-1.828, 2.388, 8.096], [3.181, 5.718, 8.969], [-0.019, 6.25, 8.8], [-5.606, 8.707, 8.989], [1.448, 4.11, 9.545], [-2.07, 6.961, 9.889], [-6.463, 6.304, 9.746], [-2.078, 1.85, 10.29], [-4.098, 5.555, 10.207], [-5.769, 3.934, 9.611], [-1.797, 4.317, 9.53], [-10.442, 5.378, 10.32], [-8.102, 4.558, 10.121], [-9.488, 7.586, 10.488], [-3.954, 3.008, 10.838], [-5.958, 8.88, 11.266], [-0.09, 5.653, 11.071], [-3.83, 7.91, 11.123], [-0.242, 3.15, 11.11], [2.166, 5.419, 11.284], [-2.376, 5.551, 11.712], [-5.676, 6.566, 11.958], [-6.588, 4.48, 12.0], [-7.786, 9.94, 12.366], [-7.712, 7.586, 12.178], [-4.252, 4.531, 12.574], [-1.769, 7.835, 12.298], [-4.112, 8.829, 13.291], [-0.565, 5.812, 13.225], [-7.457, 5.957, 13.757], [1.018, 3.498, 14.058], [-9.821, 5.071, 14.048], [-3.902, 2.658, 14.179], [-4.796, 6.514, 14.242], [0.496, 5.769, 15.203], [-6.815, 3.759, 15.605], [-10.297, 7.089, 15.61], [-7.823, 7.88, 15.582], [-5.359, 8.621, 15.626], [-0.998, 0.925, 15.665], [-1.893, 5.156, 15.796], [-4.35, 4.526, 15.762], [2.204, 4.058, 16.269], [-0.221, 3.332, 16.314], [-1.182, 7.601, 16.41], [-2.657, 2.705, 16.365], [-7.088, 10.274, 16.338], [-8.542, 5.471, 16.362], [-6.145, 6.151, 16.359], [-3.625, 6.913, 16.444], [-0.698, 5.493, 17.946], [-5.607, 4.1, 17.936], [-6.574, 8.237, 17.848], [0.26, 1.291, 17.875], [-3.173, 4.769, 17.993], [-4.12, 8.942, 17.885], [-9.053, 7.549, 17.834], [1.698, 6.139, 17.849], [-1.453, 3.031, 18.55], [-2.424, 7.208, 18.645], [-7.332, 5.822, 18.59], [-8.314, 9.967, 18.508], [-3.898, 2.352, 18.678], [-4.886, 6.512, 18.655], [-9.768, 5.122, 18.576], [0.995, 3.727, 18.571], [-1.963, 5.113, 20.248], [-6.83, 3.74, 20.219], [-7.807, 7.9, 20.125], [-0.987, 0.964, 20.136], [-4.398, 4.426, 20.306], [-5.334, 8.603, 20.201], [-10.254, 7.198, 20.185], [0.485, 5.813, 20.272], [-2.673, 2.701, 20.961], [-3.658, 6.859, 20.981], [-8.536, 5.482, 20.931], [2.24, 4.091, 20.809], [-0.246, 3.366, 20.858], [-1.239, 7.529, 21.001], [-6.12, 6.162, 20.937], [-7.076, 10.336, 20.82], [-0.748, 5.449, 22.498], [-5.628, 4.097, 22.515], [-6.559, 8.299, 22.354], [0.276, 1.314, 22.352], [-3.188, 4.755, 22.562], [-4.119, 8.92, 22.488], [-9.019, 7.564, 22.4], [1.704, 6.165, 22.455], [-1.439, 3.032, 23.227], [-2.431, 7.182, 23.353], [-7.314, 5.859, 23.22], [-8.306, 10.009, 23.013], [-3.945, 2.344, 23.194], [-4.916, 6.499, 23.178], [-9.77, 5.146, 23.118], [1.006, 3.73, 23.03]]}}], "notes_on_the_results": {"notes": ["at hole barriers under 0.13 eV the Fermi level is inside r²SCAN's own valence band, whose holes may hold the barrier up", "in all of its cells the two crystals have mixed, so the interface isn't abrupt: the barrier there is that of the mixed layer found, and not of the contact's own crystal and face, and the interface energy includes the heat of that reaction, as far as this thin cell and short search let it go", "the search could add or remove atoms at the chemical potentials given, as if from a reservoir, and the interface energy includes what that gained; had the two crystals been their only source, with pure elements left over, the same cells would give 0.18 J/m², or less if those elements reacted in turn"]}, "run_times": ["structure search with the learned potential PET-MAD, 6 runs (141 to 264 atoms): 569 to 1,257 s each on 16 vCPUs (AMD EPYC, Intel Xeon).", "r²SCAN relaxation in our DFT code, 2 runs (250 to 264 atoms): 494 to 570 s each on 60 vCPUs (AMD EPYC).", "r²SCAN single point in our DFT code (250 atoms): 874 s on 60 vCPUs (AMD EPYC).", "r²SCAN relaxation in our DFT code, 2 runs (192 to 215 atoms): 295 to 574 s each on 16 vCPUs (AMD EPYC).", "r²SCAN single point in our DFT code (192 atoms): 292 s on 16 vCPUs (AMD EPYC).", "r²SCAN single point in our DFT code, 2 runs (215 to 264 atoms): 189 to 269 s each on 60 vCPUs (AMD EPYC)."]}